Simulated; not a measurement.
{"material": "amorphous Ta₀.₇Lu₀.₃O₂.₂ on GaN", "family": "amorphous insulators on GaN and silicon carbide", "design": {"channel": "GaN", "host": "Ta", "guest": "Lu", "share": 0.3, "nitrogen": 0}, "what": "band alignment of amorphous Ta₀.₇Lu₀.₃O₂.₂ on GaN(0001)", "method": "The line-up is the mean of 10 stacks in r²SCAN, and the insulator's edges are the median of 6 vibrating cells in dielectric-dependent PBE0. All were quenched with the learned potential PET-MAD. The channel's edges are HSE06's, with spin–orbit coupling. The code is our DFT code, but for the channel's lattice and spin–orbit shift and the permittivity, which are VASP's. The interfaces are abrupt, with no interlayer. A stack has a gap if r²SCAN gives it over 0.3 eV at its one k-point. The others are averaged in, and the barriers are unsound if they are the majority. The optical permittivity is from r²SCAN in VASP.", "check_against_measurements": {"summary": "Barriers for holes were compared with 18 photoemission values from three groups, mostly of simple oxides on GaN. A change of insulator within one group's values was 0.63 eV off, against 1.03 eV for predicting no change, but among the metal oxides alone it was hardly better than predicting no change. Barriers for electrons failed the same check (1.6 eV off, no better than no change), and oxynitrides, the interface's own dipole and the other properties are unchecked.", "properties": {"barrier for holes": {"bar": "missed, with an error in a change of 0.63 eV, where 0.5 was allowed and predicting no change gives 1.03", "least_change_taken_as_resolved": "0.65 eV"}}, "failed": {"barrier for electrons": "an error in a change of 1.63 eV, against a bar of 0.50 and 1.60 for predicting no change"}}, "known_limit": "Against 12 measured cases on GaN and SiC, ten of this method's conduction edges were within about 0.8 eV, as often high as low. MgO's was about 3 eV too low, and that of an oxide of Al and Ti 1.5 eV too high. So a change in the barrier for electrons between insulators was no better than predicting none.", "caveats": ["By our own rule, a cell is partly crystallised if its cations' strongest Bragg peak is over half a perfect crystal's. Glassy ones have 0.15 to 0.4 of it, and some lie between.", "The hybrid's gaps of these glasses can miss those of real films by about 2 eV either way. Silica's is 9.9 eV against a measured 8.9 (Afanas'ev and Stesmans, 2000), and MgO's barriers on GaN are 2.3 eV for holes and 0.1 for electrons, against a measured 1.2 and 2.8 (Supardan and colleagues, 2019)."], "against_photoemission": "This very pair wasn't compared. In the check's Ta₂O₅ on GaN, the insulator's conduction edge over the channel's valence edge is 0.78 eV above one group's measured value, and the barrier for holes is 0.44 eV above one group's measured value. This design may miss by another amount.", "percent_of_stacks_with_a_gap": 100.0, "channel_gap_ev": 3.154, "values": {"electron_barrier_ev": 1.293, "hole_barrier_ev": 1.211, "insulator_gap_ev": 5.658, "density_g_cm3": 7.775, "optical_permittivity": 3.894}, "standard_errors_of_sampling": {"electron_barrier_ev": 0.095, "hole_barrier_ev": 0.089, "insulator_gap_ev": 0.072, "density_g_cm3": 0.068, "optical_permittivity": 0.038}, "partly_crystallised_but_counted_with_the_rest": {"stacks": "0 of 10", "cells_of_the_glass": "0 of 6"}, "definitions": "The barrier for holes is the channel's valence edge less the insulator's, and that for electrons is the insulator's conduction edge less the channel's. By our own rule, the glass's valence edge passes over one filled level for every 20 anions, which in oxides usually puts it 0.2 to 0.7 eV under the highest, and with nitrogen can put it further. Its conduction edge passes over up to as many empty levels that are spread over fewer than ten atoms.", "run_times": ["r²SCAN and HSE06 on the channel's crystal in our DFT code (4 atoms): 11 s on 16 vCPUs (Intel Xeon).", "melt, quench and vibrations of the glass with PET-MAD, 6 runs (96 atoms): 981 to 3,598 s each on 4 vCPUs (AMD EPYC, Intel Xeon).", "r²SCAN relaxation of the glass in our DFT code, 6 runs (96 atoms): 207 to 634 s each on 16 vCPUs (AMD EPYC, Intel Xeon).", "levels of the glass in our DFT code, once with HSE06 and twice with dielectric-dependent PBE0, 6 runs (96 atoms): 291 to 834 s each on 16 vCPUs (AMD EPYC, Intel Xeon).", "melt and quench of the insulator on the channel with PET-MAD, 10 runs (273 atoms): 952 to 2,759 s each on 16 vCPUs (AMD EPYC, Intel Xeon).", "r²SCAN relaxation of the stack in our DFT code, 10 runs (363 atoms): 328 to 867 s each on 16 vCPUs (Intel Xeon)."]}